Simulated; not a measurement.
{"formula": "CdFeCr4S8", "space_group": "F-43m", "property": "relaxed structure and formation energy", "method": {"name": "r²SCAN", "program": "dft", "known_error": "On compounds other than oxides and halides in our tests, it missed measured formation enthalpies by 0.06 eV per atom and volumes by 1.6% on average. Its competing phases and elements may have used any of our builds. Put on one zero, their energies agreed within 0.13 meV per atom in nine of ten, but about one magnetic run in fifty ended in another state."}, "notes": ["A learned potential took the relaxation's first steps, and DFT finished it. No distortion of lower symmetry was looked for, except any that an order of spins or orbitals brings, so the crystal may be unstable against one.", "The hull is built from a list of measured and predicted phases of these elements, in the same method. Most of those were relaxed by a learned potential and then loosely by DFT, which in a few left the potential's cell as it was.", "In our tests the cohesive energies of 22 transition metals missed by 0.4 eV per atom on average, and a compound carries its elements' errors in proportion.", "A label such as S1 counts that element's sites, in the structure's order.", "Our list of phases has no other structure of this formula, so none was compared.", "The relaxed crystal is itself among the listed phases, one from the Materials Project.", "r²SCAN's large moments can open a gap in a chalcogenide or pnictide of Fe, Co or Ni that is really a metal, as FeSe is, though a real gap may also be over twice as wide.", "r²SCAN can choose the wrong magnetic order, or give one to a crystal that really has none."], "values": {"formation_energy_eV_per_atom": -0.968, "energy_above_hull_meV_per_atom": 4, "cohesive_energy_eV_per_atom": 4.06, "band_gap_eV": 0.4, "gap_is_direct": false, "least_direct_gap_eV": 0.49, "density_g_per_cm3": 4.04, "volume_Å3_per_atom": 18.58, "magnetic_order": "ferrimagnetic", "kind_of_order_is_decided_in_this_method": true, "net_moment_μB_per_formula_unit": 8.0, "dimensions_of_bonding": 3, "is_polar": false, "nearest_neighbours_Å": {"Fe–S": 2.35, "Cr–S": 2.4, "Cd–S": 2.46}, "neighbours": {"Cd": "4 S at 2.46 Å [CdS₄ tetrahedron]", "Fe": "4 S at 2.35 Å [FeS₄ tetrahedron]", "Cr": "6 S (3 at 2.40 and 3 at 2.44 Å) [CrS₆ octahedron, angles 82 to 96°]", "S1": "1 Fe at 2.35 Å and 3 Cr at 2.44 Å", "S2": "3 Cr at 2.40 Å and 1 Cd at 2.46 Å"}, "shortest_distances_of_other_pairs_Å": {"Cr–Cr": 3.56}, "lowest_mixture_of_other_formulas": [{"formula": "CdCr2S4", "space_group": "Fd-3m", "share_of_atoms": 0.5, "formation_energy_eV_per_atom": -1.015, "structure_is_from": "the Materials Project"}, {"formula": "FeCr2S4", "space_group": "Fd-3m", "share_of_atoms": 0.5, "formation_energy_eV_per_atom": -0.929, "structure_is_from": "the Materials Project"}], "energy_above_that_mixture_meV_per_atom": 4}, "structure": {"cell": {"a": 10.134}, "sites": [["Cd", "4a", 0, 0, 0], ["Fe", "4c", 0.25, 0.25, 0.25], ["Cr", "16e", 0.6243, 0.6243, 0.6243], ["S", "16e", 0.384, 0.384, 0.384], ["S", "16e", 0.8598, 0.8598, 0.8598]], "relaxed_in": "r²SCAN", "before_relaxation": {"source": "a calculated one from the Materials Project", "space_group": "F-43m", "cell": {"a": 10.19}, "sites": [["Cd", "4a", 0, 0, 0], ["Fe", "4c", 0.25, 0.25, 0.25], ["Cr", "16e", 0.6246, 0.6246, 0.6246], ["S", "16e", 0.3832, 0.3832, 0.3832], ["S", "16e", 0.8588, 0.8588, 0.8588]]}}, "notes_on_the_results": {"notes": ["Through its 4 S, Cd shares corners with 12 Cr. Through its 4 S, Fe shares corners with 12 Cr. Through its 6 S, Cr shares edges with 6 Cr, and corners with 3 Cd and 3 Fe.", "The formation energy is relative to hcp Cd, ferromagnetic bcc Fe, antiferromagnetic bcc Cr and orthorhombic S₈.", "The band gap is indirect, from L to X. Both edges of the gap belong to the majority spin. The least direct gap within one spin lies at X."]}, "run_times": {"relaxation_and_ground_state": ["The learned potential PET-OMat, first guess at the structure, which DFT may not use (14 atoms): 8 s on 4 vCPUs (Intel Xeon).", "r²SCAN single point, 7 runs (14 atoms, spin-polarised): from 12 s to 71 s (both of those: 5×5×5 k-mesh, light settings) on 4 vCPUs, summing to 4.3 min.", "r²SCAN single point, 2 runs (28 atoms, 64 k-points, spin-polarised, light settings): 21 to 49 s each on 16 vCPUs (Intel Xeon).", "r²SCAN relaxation (14 atoms, 6×6×6 k-mesh, spin-polarised, 5 steps): 89 s on 16 vCPUs (Intel Xeon).", "r²SCAN single point, 3 runs (14 atoms): from 6 s (5×5×5 k-mesh, light settings) to 76 s (144 k-points, spin-polarised) on 4 vCPUs, summing to 1.7 min.", "r²SCAN single point, 11 runs (28 atoms, spin-polarised): from 14 s to 57 s (both of those: 64 k-points, light settings) on 16 vCPUs (Intel Xeon), summing to 5.5 min.", "r²SCAN relaxation, 3 runs (28 atoms, 36 k-points, spin-polarised, 5 steps): 22 to 31 s each on 16 vCPUs (Intel Xeon), summing to 77 s.", "r²SCAN single point with band energies, 2 runs (14 atoms, 144 k-points, spin-polarised): 29 s (bands at 28 k-points) and 43 s (bands at 62 k-points) on 16 vCPUs (Intel Xeon).", "Together these used 3.2 vCPU-hours."]}}